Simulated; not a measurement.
{"formula": "Pu2O5", "space_group": "C2/c", "property": "magnetic ordering temperature, exchange couplings and magnons", "method": {"name": "r²SCAN+U (U = 1 eV on Pu) fit to collinear orders' energies, with a classical Monte Carlo", "program": "The DFT code and UppASD 6.0.2", "known_error": "Our tests had too few crystals with such spins to give its error."}, "notes": ["These values belong to the calculated collinear order, which may well not be the real one, and another order would have others.", "The couplings are from the energies of collinear orders, with the relaxed crystal held. 23 runs were made, in cells of up to 28 atoms. The k-meshes have 24 to 48 points.", "The Curie–Weiss temperature is much rougher than an ordering temperature, and can have the wrong sign where couplings compete.", "With the same couplings, quantum spins S would have mean-field and Curie–Weiss temperatures (S + 1)/S times as large as these classical ones.", "With a U the couplings and magnons may still be too strong. Classical spins order too low, which can hide that in the temperature.", "An element's sites are numbered as they come in the structure.", "The remaining notes are on the crystal's structure and ground state.", "r²SCAN+U can choose the wrong magnetic order, or give one to a crystal that really has none."], "caution": "Some of these results are doubtful; see the notes after them.", "values": {"neel_temperature_K": null}, "structure": {"cell": {"a": 9.28, "b": 6.547, "c": 8.208, "beta": 115.41}, "sites": [["Pu", "4a", 0, 0, 0], ["Pu", "4e", 0, 0.4575, 0.25], ["O", "4e", 0, 0.0926, 0.25], ["O", "8f", 0.0105, 0.2938, 0.9711], ["O", "8f", 0.2191, 0.4615, 0.3551]], "relaxed_in": "r²SCAN+U (U = 1 eV on Pu)", "starting_structure": "a guess, made by putting other elements into another crystal's structure, and relaxing or resizing it with learned potentials"}, "ground_state": {"method": "r²SCAN+U", "program": "dft", "energy_above_hull_meV_per_atom": 89, "magnetic_order": "antiferromagnetic"}, "notes_on_the_results": {"notes": ["Because of the f moments of Pu, none of the figures below is given as a value.", "They are fitted to E = −Σ J e·e over pairs of unit vectors, so a positive J favours parallel spins. There are 16 couplings, out to 6.8 Å, which take in those of longer bonds. Of the couplings, 5 are too small to tell from none, and taken as none. The fit misses the energies by 0.08 meV per spin, where those energies span 19 meV per spin. The spins are Pu1 3.0 and Pu2 3.0 μB, by the orders' net moments. Spin–orbit coupling is left out, and the functional describes the f moments of Pu badly, so what follows may be far from the truth.", "The chief couplings in meV, each with the first atom's number of such neighbours and how their spins lie: Pu1–Pu2 +8.2 (2 at 3.63 Å, parallel), −1.2 (2 at 4.10 Å, opposed), +0.5 (2 at 4.20 Å, half opposed), +0.19 (2 at 5.91 Å, half opposed); Pu1–Pu1 +5.4 (2 at 4.10 Å, parallel), +0.23 (2 at 5.68 Å, half opposed), +0.10 (4 at 5.72 Å, half opposed), −1.8 (2 at 6.55 Å, opposed); Pu2–Pu2 −0.6 (2 at 4.14 Å, opposed), +0.15 (2 at 5.42 Å, half opposed), +0.07 (4 at 5.68 Å, half opposed).", "All of one atom's couplings add up to: Pu1 +33.2, Pu2 +19.9 meV. In such a sum each counts as positive where it favours this order. In the model, parallel spins lie 3.8 meV per spin above this order, with the structure held.", "Cooled in UppASD, the model ends in a spiral or canted state, 0.07 meV per spin below this order. That gain is 0.5% of the cooled state's energy. In that state the Pu1–Pu2 pairs at 4.20 Å that are opposed in this order have a mean cosine of +0.17, and the Pu1–Pu2 pairs at 4.20 Å that are parallel in this order have a mean cosine of +0.06. The gain is under twice what the fit misses its own energies by, so it doesn't show which state is really lower.", "In a classical Monte Carlo (UppASD) the cooled state orders at 45 K, against 108 K in mean field. That state isn't the collinear order that was calculated, but is nearly level with it and has no net moment either. In one direction its order has next to no stiffness, since its layers or chains are hardly coupled or since couplings cancel, and a lone layer or chain of such spins never quite orders. So the Monte Carlo's figure is only an estimate: the temperature at which the order spreads across the finite sample that was simulated, or across one of its layers. Whether and where the real crystal orders would depend on its anisotropy and on quantum fluctuations, which are left out. The Curie–Weiss temperature is +74 K for these classical spins.", "The remaining notes are on the crystal's structure and ground state.", "The ground state's moments on plutonium are the spins alone, without the orbital moments that spin–orbit coupling brings. The real moments on plutonium, and their order, may be quite different, or they may vanish."]}, "run_times": {"this_property": ["r²SCAN+U single point, 19 runs (28 atoms, 24 k-points, spin-polarised): 75 s to 4.4 min each on 16 vCPUs, summing to 47 min.", "r²SCAN+U single point, 4 runs (14 atoms, 48 k-points, spin-polarised): 1.7 to 6.6 min each on 4 vCPUs (Intel Xeon), summing to 16 min.", "UppASD, classical Heisenberg Monte Carlo temperature scan with the model's ground state (8 spins and 68 couplings per cell, supercells of some thousands of spins): 99 s on 16 vCPUs (AMD EPYC).", "Together these used 14 vCPU-hours."]}}